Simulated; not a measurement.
{"formula": "Mg3Bi2", "space_group": "P-3m1", "property": "relaxed structure and ground state", "method": {"name": "rev-vdW-DF2", "program": "VASP 6.6.1", "in_general": "The crystal is relaxed with density functional theory in VASP, a plane-wave PAW code, using rev-vdW-DF2, a nonlocal van der Waals functional, with spin. DFT starts from a learned potential's guess (PET-MAD or PET-OMat) where that lies near the starting structure, and from the starting structure too where the guess goes far. A few collinear magnetic orders are tried wherever a moment survives, and the relaxation keeps the starting symmetry unless such an order lowers it. All this is at 0 K, for perfectly ordered crystals, without zero-point energy, spin–orbit coupling or a Hubbard U. VASP gives the energies, forces and stresses, and our own optimiser moves the atoms and the cell, with the stress corrected for the finite cutoff."}, "values": {"volume_Å3_per_atom": 28.17, "density_g_per_cm3": 5.79, "formation_energy_eV_per_atom": -0.251, "band_gap_eV": 0.0, "magnetic_order": "none"}, "structure": {"cell": {"a": 4.679, "c": 7.428}, "sites": [["Mg", "1a", 0, 0, 0], ["Mg", "2d", "1/3", "2/3", 0.3733], ["Bi", "2d", "1/3", "2/3", 0.7795]], "relaxed_in": "rev-vdW-DF2", "starting_structure": "a calculated one from the Materials Project", "before_relaxation": {"space_group": "P-3m1", "cell": {"a": 4.676, "c": 7.407}, "sites": [["Mg", "1a", 0, 0, 0], ["Mg", "2d", "1/3", "2/3", 0.37], ["Bi", "2d", "1/3", "2/3", 0.777]]}}, "notes_on_the_results": {"notes": ["Relaxed Mg₃Bi₂: space group P-3m1, 5 atoms in the primitive cell, 28.17 Å³ per atom, 5.79 g/cm³", "Neighbours: Mg1 has 6 Bi at 3.16 Å [octahedron, angles 84 to 96°]. Mg2 has 4 Bi (3 at 2.93 and 1 at 3.02 Å) and 3 Mg at 3.29 Å. Bi has 7 Mg (3 at 2.93, 1 at 3.02 and 3 at 3.16 Å).", "Formation energy: −0.251 eV per atom, from hcp Mg (space group P6_3/mmc) and rhombohedral Bi (space group R-3m).", "Magnetism: no moments survive from a start with parallel spins.", "Band gap (rev-vdW-DF2): none, as the valence and conduction bands overlap, by at least 0.11 eV. The density of states at the Fermi level, averaged over about 0.1 eV, is 0.05 per eV per atom."]}, "run_times": {"this_calculation": ["VASP, rev-vdW-DF2 single point, 2 runs (5 atoms): 26 s (36 k-points, spin-polarised, light settings) and 35 s (196 k-points) on 16 vCPUs (AMD EPYC).", "The learned potential PET-OMat, finite-difference Hessian to precondition DFT's relaxation, 2 runs (5 atoms): 10 to 13 s each on 4 vCPUs (AMD EPYC).", "VASP, rev-vdW-DF2 relaxation, 2 runs (5 atoms, 3 steps): 66 s (100 k-points) and 78 s (196 k-points) on 16 vCPUs (AMD EPYC).", "VASP, rev-vdW-DF2 single point with band energies (5 atoms, 196 k-points, bands at 495 k-points): 3.2 min on 16 vCPUs (AMD EPYC).", "Together these used 1.8 vCPU-hours."]}}